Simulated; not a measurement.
{"formula": "BaPt2ZnIn", "space_group": "I-4m2", "property": "optical response and colour of a metal", "method": {"name": "r²SCAN", "program": "dft", "known_error": "In our tests on 21 metals, its reflectance near 633 nm missed the measured one by 4 percentage points in the median, but by 19 to 28 in copper, TiN and AuAl₂, and in an earlier test by 38 in VN."}, "notes": ["The spectrum is that of independent particles, without local fields or spin–orbit coupling. The free electrons' damping isn't calculated, but taken as 0.1 eV. The transitions between bands are smeared by 0.1 eV, and their lifetimes, which would smooth peaks and dips, are left out.", "A reflectance is a flat surface's at normal incidence, and the colour is that of its mirror reflection in daylight. They and ε are means over polarisations. The film is free-standing and has that mean ε, and the sunlight is AM1.5G. The sphere is far smaller than the wavelength, and a value for a range is a mean over photon energy. The dip is the lowest clear local minimum from 390 to 750 nm, and its place is only rough.", "The lowest plasmon is taken as the first energy at which ε₁ rises through zero with an ε₂ under 2, or under 5 if that zero is sharp. The strongest peak of energy loss can lie far higher. Over 8 eV ε₁ often grazes zero, so the plasmon can be many eV wide, and another zero could have counted. Its energy hasn't been tested against measurement."], "values": {"unscreened_plasma_energy_of_free_electrons_eV": 5.19, "least_unscreened_plasma_energy_over_polarisations_eV": 4.92, "polarisation_of_plasmon_and_onset": "none, as they are those of the mean ε", "lowest_plasmon_eV": 11.26, "interband_onset_eV": null, "reflectance_percent": {"450 nm": 46, "550 nm": 43, "633 nm": 54, "650 nm": 56}, "permittivity_at_633_nm": {"ε1": -4.7, "ε2": 11}, "dip_in_reflectance": {"wavelength_nm": 550, "reflectance_percent": 43}, "interband_ε2": {"0.5 eV": 25, "0.75 eV": 30, "1 eV": 33, "1.25 eV": 21, "1.5 eV": 16, "2 eV": 10, "3 eV": 12, "5 eV": 4.3}, "plasmonic_quality_−ε1/ε2_at_633_nm": 0.42, "colour_CIELAB": {"L*": 74, "a*": 6, "b*": -1, "C*": 6}, "sunlight_absorbed_by_an_opaque_piece_percent": 40, "daylight_through_a_10_nm_film_percent": 38, "width_of_hyperbolic_range_eV": 0.0, "absorption_of_a_small_sphere_in_water_um2_per_um3": {"400 to 700 nm": 20, "700 to 1350 nm": 7.2}, "mean_interband_ε2_from_800_to_2500_nm": 26}, "structure": {"cell": {"a": 4.414, "c": 11.621}, "sites": [["Ba", "2a", 0, 0, 0], ["Pt", "4e", 0, 0, 0.3827], ["Zn", "2c", 0, 0.5, 0.25], ["In", "2d", 0, 0.5, 0.75]], "relaxed_in": "r²SCAN", "starting_structure": "a calculated one from the Open Quantum Materials Database"}, "ground_state": {"method": "r²SCAN", "program": "dft", "energy_above_hull_meV_per_atom": 58, "magnetic_order": "none"}, "notes_on_the_results": {"notes": ["The free electrons' plasma energy is 5.19 eV (5.3 across c and 4.9 along c). The mean ε₁ first rises through zero at 2.24 eV, but with an ε₂ of 10 that is too damped to count as a plasmon. The lowest zero that is sharp, or has little loss, is the plasmon at 11.26 eV.", "Up to 8 eV, the mean ε₂ of the transitions between bands has local peaks of 36 at 0.9 eV and 12 at 2.9 eV. It is already over 1 at 0.3 eV, the lowest energy that is looked at, so no onset is given. A clear window, in which it stays under 1 just above the plasmon, is looked for only where the plasmon lies under 5 eV.", "At 633 nm, by axis, ε is −2.3 + 11i across c and −9.4 + 11i along c. Depending on the polarisation, it reflects 49% across c and 66% along c, a contrast of 17 points.", "The absorption of a small sphere of it in water has no strong, clear peak between 0.5 and 5 eV, but rises to 113 μm² per μm³ by 5 eV. The sphere's plasmon needs ε₁ near −3.5 and a small ε₂.", "From 2.13 eV to 3.04 eV, ε₁ is negative for one polarisation and positive for another, and that is the widest of several such stretches. But to count as hyperbolic it has to be larger in size than ε₂ in both, and no such range is 0.05 eV wide. Within that stretch it comes nearest at 2.32 eV, where ε is 2.9 + 11i across c and −4.1 + 12i along c."]}, "run_times": {"this_property": ["r²SCAN single point with independent-particle optics (5 atoms, 512 k-points, 86 bands, k·p interpolation between the k-points): 66 s on 4 vCPUs (AMD EPYC)."]}}